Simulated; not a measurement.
{"reaction": "AlMe2(NHiPr) → AlMe2 + NHiPr", "what": "Loss of NHiPr from (isopropylamido)dimethylaluminium as a radical, in the gas", "ligands": {"Me": "methyl", "NHiPr": "isopropylamido"}, "about": "Each species is calculated as one uncharged molecule in vacuum, in its lowest form found, whatever its form in a real solid, liquid or vapour. Molecules are chosen to fill series, and some have never been made.", "series": ["Loss of NHiPr from MMe2(NHiPr) as a radical, in the gas", "Loss of X from AlMe2X as a radical, in the gas"], "method": {"program": "The DFT code, in Gaussian basis sets, with all electrons and scalar relativity (X2C).", "structures": "Shapes, conformers and spins were searched with the learned potential OrbMol-v2. The lowest few of each spin were then relaxed in PBE0-D3(BJ), which also gave the harmonic vibrations. That used x2c-TZVPPall on C and H, and the energies' basis on other atoms.", "energies": "Single points on those structures, each with a search for lower electronic states, in x2c-TZVPPall (quadruple zeta from K on) with added diffuse functions, and with no counterpoise correction. Open shells are unrestricted, and so is a singlet where that lowers it. Each species has the spin that is lowest in ωB97M-V, which is the main method. ωB97M(2) is a double hybrid.", "CCSD(T)": "On restricted Hartree–Fock orbitals, in x2c-TZVPPall, plus MP2's change on going to x2c-QZVPPall with added diffuse functions. Hf to Hg instead have cc-pwCVTZ-PP and cc-pwCVQZ-PP, with core potentials. The valence is correlated, with any shells just under it, and the rest is frozen. It isn't extrapolated to a complete basis.", "thermal_terms": "An ideal gas at 1 bar, of rigid rotors with PBE0-D3(BJ)'s unscaled harmonic vibrations. The entropy of modes under about 100 cm⁻¹ is damped by Grimme's formula. Only one conformer counts, so entropies and free energies of floppy molecules are rough. All the methods share these terms, and the spin–orbit shift.", "charges_and_bond_orders": "Intrinsic charges and spin populations come from the DFT code's own form of intrinsic atomic orbitals, and bond orders are Wiberg–Mayer indices in similar orbitals.", "spin_orbit_coupling": "Only degenerate radicals' first-order lowering is counted, from their PBE0 orbitals, or for a free atom from the DFT code's built-in PBE atom."}, "check_against_measurements": "This reaction counts as unchecked, as the check had too few cases like it. On 36 measured main-group bond enthalpies (nearly all to H, halogens or alkyls, and none of them to Ga or In), ωB97M-V is off by a mean of 10 kJ/mol (3.1%), and passes the marks that were set beforehand.", "check_of_the_search": "Of 139 random reactions that were searched again, with 2.5 times the effort and other random starts, 0 of 263 species and 2 of 32 saddles came out over 4 kJ/mol lower. The largest fall in a barrier was 41 kJ/mol (13%). The reaction enthalpies moved by a mean of 0.1 kJ/mol (0.04%). That leaves out 1 whose repeat hadn't ended.", "products_less_reactants": {"enthalpy_at_298_K_kJ_per_mol": {"ωB97M-V": 437.3, "PBE0-D3(BJ)": 408.2, "r²SCAN-D4": 402.7, "ωB97M(2)": 436.4, "CCSD(T)": 433.5}, "agreement": "The 5 values agree on its sign. They span 35 kJ/mol, or 8% of ωB97M-V's.", "its_parts_kJ_per_mol": {"ωB97M-V electronic energy": 451.4, "spin–orbit shift": 0.0, "PBE0-D3(BJ) zero-point energy": -15.8, "heating to 298 K": 1.7}, "PBE0-D3(BJ)_entropy_at_298_K_J_per_mol_K": 184, "ωB97M-V_Gibbs_energy_at_1_bar_kJ_per_mol": {"298 K": 382, "500 K": 343, "700 K": 303}, "D3(BJ)_dispersion's_part_of_PBE0's_value_kJ_per_mol": 9.3}, "the_broken_bond_in_PBE0-D3(BJ)": {"ligand": "NHiPr", "distances_Å": {"Al–N": 1.775}, "bond_order": 0.96, "relaxed_force_constant_N_per_m": 377, "ligand's_intrinsic_charge_e": -0.38, "ligand's_Bader_charge_e": -0.81, "electronic_energy_to_part_the_unrelaxed_fragments_kJ_per_mol": 428, "their_relaxation_afterwards_kJ_per_mol": {"the rest": -2, "the ligand": -4}}, "ceilings_on_the_rate": {"method": "A rough ceiling, as no path was searched: the equilibrium constant, times the rate at which the two products would rejoin if every collision of hard spheres 5 Å across did so, and at most kT/h. A barrier to rejoining, a change of spin or the need to line up makes the real rate lower, perhaps by powers of ten. It's the forward rate alone, in the high-pressure limit, so a small molecule at a reactor's pressure can be far slower, and a surface far faster. The rates aren't checked against measurements, and an error of 10 kJ/mol changes one 8-fold at 300 °C. The methods share their entropies, whose error can be tenfold too, and isn't in the spread.", "200 °C": {"log10_of_the_rate_per_s": {"ωB97M-V": -28.6, "PBE0-D3(BJ)": -25.4, "r²SCAN-D4": -24.8, "ωB97M(2)": -28.5, "CCSD(T)": -28.2}, "spread_across_methods_in_powers_of_ten": 3.8, "in_ωB97M-V": {"set_by": "the products' parting", "ΔH_kJ_per_mol": 436, "log10_of_the_prefactor_of_exp(−ΔH/RT)_per_s": 19.6}}, "300 °C": {"log10_of_the_rate_per_s": {"ωB97M-V": -20.1, "PBE0-D3(BJ)": -17.5, "r²SCAN-D4": -17.0, "ωB97M(2)": -20.0, "CCSD(T)": -19.8}, "spread_across_methods_in_powers_of_ten": 3.2, "in_ωB97M-V": {"set_by": "the products' parting", "ΔH_kJ_per_mol": 435, "log10_of_the_prefactor_of_exp(−ΔH/RT)_per_s": 19.6}}, "400 °C": {"log10_of_the_rate_per_s": {"ωB97M-V": -14.2, "PBE0-D3(BJ)": -11.9, "r²SCAN-D4": -11.5, "ωB97M(2)": -14.1, "CCSD(T)": -13.9}, "spread_across_methods_in_powers_of_ten": 2.7, "in_ωB97M-V": {"set_by": "the products' parting", "ΔH_kJ_per_mol": 434, "log10_of_the_prefactor_of_exp(−ΔH/RT)_per_s": 19.5}}}, "species": [{"species": "AlMe2(NHiPr)", "name": "(isopropylamido)dimethylaluminium", "formula": "C5H14AlN", "spin": "singlet", "starts_relaxed": {"by the learned potential": 32, "by DFT, until clearly higher": 3}, "in_PBE0-D3(BJ)": {"bonds_to_the_centre": [{"ligand": "Me", "count": 2, "distances_Å": {"Al–C": 1.956}, "bond_order": 0.82, "relaxed_force_constant_N_per_m": 228, "ligand's_intrinsic_charge_e": -0.39}, {"ligand": "NHiPr", "count": 1, "distances_Å": {"Al–N": 1.775}, "bond_order": 0.96, "relaxed_force_constant_N_per_m": 377, "ligand's_intrinsic_charge_e": -0.38}], "angles_degrees": {"C–Al–C": [124], "C–Al–N": [118]}, "centre's_charge_e": {"intrinsic": 1.15, "Bader": 2.33}, "dipole_moment_D": 0.38, "highest_filled_level_eV": -6.57, "orbital_gap_eV": 6.17, "zero_point_energy_kJ_per_mol": 476.9, "entropy_at_298_K_J_per_mol_K": 439, "strongest_harmonic_infrared_bands_[cm⁻¹,km/mol]": [[715, 112], [780, 118], [1201, 87], [1220, 72], [3126, 91]], "atoms_Å": "Al 0.000 0.000 0.000; C -1.306 -1.003 -1.054; H -1.735 -0.394 -1.855; H -2.144 -1.338 -0.434; H -0.870 -1.892 -1.514; C 1.792 -0.639 0.439; H 2.346 -0.916 -0.463; H 2.387 0.103 0.977; H 1.748 -1.538 1.062; C -1.567 3.579 -0.369; C -1.745 2.293 0.428; C -2.422 2.573 1.764; N -0.485 1.596 0.606; H -1.116 3.370 -1.340; H -0.907 4.268 0.167; H -2.521 4.086 -0.529; H -2.400 1.629 -0.147; H -1.794 3.226 2.377; H -3.386 3.068 1.628; H -2.582 1.646 2.317; H 0.164 2.148 1.150"}}, {"species": "AlMe2", "name": "dimethylaluminium", "formula": "C2H6Al", "spin": "doublet", "⟨S²⟩_in_ωB97M-V": 0.751, "starts_relaxed": {"by the learned potential": 16, "by DFT, until clearly higher": 1}, "in_PBE0-D3(BJ)": {"bonds_to_the_centre": [{"ligand": "Me", "count": 2, "distances_Å": {"Al–C": 1.969}, "bond_order": 0.87, "relaxed_force_constant_N_per_m": 207, "ligand's_intrinsic_charge_e": -0.38}], "angles_degrees": {"C–Al–C": [118]}, "centre's_charge_e": {"intrinsic": 0.76, "Bader": 1.49}, "centre's_intrinsic_spin_population": 0.82, "dipole_moment_D": 0.43, "highest_filled_level_eV": -4.98, "orbital_gap_eV": 3.22, "zero_point_energy_kJ_per_mol": 182.5, "entropy_at_298_K_J_per_mol_K": 312, "strongest_harmonic_infrared_bands_[cm⁻¹,km/mol]": [[672, 60], [738, 74], [1185, 15], [3021, 20], [3096, 20]], "atoms_Å": "Al 0.000 0.000 0.000; C 1.318 0.238 1.444; H 0.907 0.658 2.362; H 1.767 -0.732 1.685; H 2.128 0.891 1.100; C 0.656 -0.666 -1.733; H 1.182 -1.616 -1.586; H -0.125 -0.820 -2.479; H 1.383 0.043 -2.143"}}, {"species": "NHiPr", "name": "isopropylaminyl radical", "formula": "C3H8N", "smiles": "CC(C)[NH]", "spin": "doublet", "⟨S²⟩_in_ωB97M-V": 0.754}], "run_times": ["search over shapes, conformers and spins, with the learned potential OrbMol-v2, 3 runs (9 to 21 atoms): 19 to 148 s each on 4 vCPUs (AMD EPYC).", "PBE0-D3(BJ) relaxations and vibrations, in the DFT code (21 atoms): 136 s on 8 vCPUs (AMD EPYC).", "single points in four functionals, with PBE0's charges and bond orders, in the DFT code (21 atoms): 78 s on 8 vCPUs (AMD EPYC).", "PBE0-D3(BJ) relaxations and vibrations, in the DFT code, 2 runs (9 to 12 atoms): 30 to 43 s each on 4 vCPUs (AMD EPYC).", "single points in four functionals, with PBE0's charges and bond orders, in the DFT code, 2 runs (9 to 12 atoms): 47 to 61 s each on 4 vCPUs (AMD EPYC).", "CCSD(T) in a triple-zeta basis, and MP2 in a quadruple-zeta one, in the DFT code (21 atoms): 317 s on 16 vCPUs (AMD EPYC).", "CCSD(T) in a triple-zeta basis, and MP2 in a quadruple-zeta one, in the DFT code, 2 runs (9 to 12 atoms): 18 to 126 s each on 8 vCPUs (AMD EPYC).", "PBE0-D3(BJ) single points of the two unrelaxed fragments, in the DFT code (9 atoms): 11 s on 4 vCPUs (AMD EPYC)."]}